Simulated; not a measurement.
{"formula": "Cs2TcCl2F4", "space_group": "C2/m", "property": "electric field gradients and quadrupole couplings", "method": {"name": "r²SCAN+rVV10", "program": "dft", "known_error": "In our tests on 74 crystals, none a known magnet or with a U, 83 quadrupole couplings lay typically 10% from the measured ones, but small ones can be far off, and in four salts with nearly degenerate d orbitals Fe's Mössbauer splittings were mostly 1.6 to 3 times too large."}, "notes": ["The gradients are for atoms at rest. Vzz is the tensor's principal value of largest size. A coupling is the size of eQVzz/h, for the isotope's tabulated quadrupole moment Q (Stone, IAEA, INDC(NDS)-0833, 2021).", "The gradients are those of the magnetic state, whose order, uneven filling of the orbitals or slight distortion can give a site a gradient or an asymmetry that the structure's symmetry forbids. Where it makes a site's atoms differ, the largest is given. An NQR line leaves out the hyperfine field of that order, which would split it.", "The remaining notes are on the crystal's structure and ground state.", "Without a U, the gap in r²SCAN+rVV10 of a compound with moments on an open d shell can be several times too narrow.", "r²SCAN+rVV10 can choose the wrong magnetic order, or give one to a crystal that really has none."], "structure": {"cell": {"a": 10.822, "b": 6.778, "c": 5.522, "beta": 86.47}, "sites": [["Cs", "4i", 0.3517, 0, 0.7518], ["Tc", "2a", 0, 0, 0], ["Cl", "4i", 0.1532, 0, 0.2846], ["F", "8j", 0.0894, 0.2099, 0.8235]], "relaxed_in": "r²SCAN+rVV10", "starting_structure": "a calculated one from the Alexandria database"}, "values": {"sites": {"Cs": {"Vzz_1e21_V_per_m2": -6.58, "asymmetry": 0.75, "isotope": "133Cs", "quadrupole_coupling_size_MHz": 0.546, "highest_NQR_line_MHz": 0.11}, "Tc": {"Vzz_1e21_V_per_m2": 7.14, "asymmetry": 0.33, "isotope": "99Tc", "quadrupole_coupling_size_MHz": 22.3, "highest_NQR_line_MHz": 3.68}, "Cl": {"Vzz_1e21_V_per_m2": 14.2, "asymmetry": 0.06, "Vzz_axis": "towards a neighbouring Tc", "isotope": "35Cl", "quadrupole_coupling_size_MHz": 28.1, "highest_NQR_line_MHz": 14.1}, "F": {"Vzz_1e21_V_per_m2": 10.6, "asymmetry": 0.1}}}, "ground_state": {"method": "r²SCAN+rVV10", "program": "dft", "energy_above_hull_meV_per_atom": 53, "magnetic_order": "antiferromagnetic"}, "notes_on_the_results": {"notes": ["By Löwdin's projections, Cl's p orbital along the axis of Vzz holds 1.63 electrons, and the two across it 1.86 each on average. These counts move charge from anions to cations, so they compare only between sites with like neighbours, and to about 0.03 electron. In our tests such counts followed large changes of a gradient, but not always those of about 10%."]}, "run_times": {"this_property": ["r²SCAN+rVV10 single point with electric field gradients (18 atoms, 96 k-points, spin-polarised): 34 s on 16 vCPUs (Intel Xeon).", "r²SCAN+rVV10 single point (18 atoms, 96 k-points, spin-polarised): 40 s on 16 vCPUs (Intel Xeon).", "Together these used 20 vCPU-minutes."]}}